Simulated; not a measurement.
{"formula": "Sc2Zr3NbN6", "space_group": "C2/m", "property": "electric field gradients and quadrupole couplings", "method": {"name": "r²SCAN", "program": "dft", "known_error": "In our tests on 74 crystals, 83 quadrupole couplings of various elements lay typically 10% from the measured ones, and within 25% four times in five, though small ones can be far off."}, "notes": ["The gradients are for atoms at rest. Vzz is the tensor's principal value of largest size. A coupling is the size of eQVzz/h, for the isotope's tabulated quadrupole moment Q (Stone, IAEA, INDC(NDS)-0833, 2021). A site's number counts its element's sites in the structure's order."], "caution": "Some of these results are doubtful; see the notes after them.", "structure": {"cell": {"a": 5.55, "b": 9.614, "c": 5.516, "beta": 109.63}, "sites": [["Sc", "4g", 0, 0.1666, 0], ["Zr", "2c", 0, 0, 0.5], ["Zr", "4h", 0, 0.3323, 0.5], ["Nb", "2b", 0, 0.5, 0], ["N", "4i", 0.2457, 0, 0.2519], ["N", "8j", 0.2506, 0.3315, 0.2455]], "relaxed_in": "r²SCAN", "starting_structure": "a calculated one from the Alexandria database"}, "values": {"sites": {"Sc": {"Vzz_1e21_V_per_m2": -0.32, "asymmetry": 0.14, "isotope": "45Sc", "quadrupole_coupling_size_MHz": 1.7, "highest_NQR_line_MHz": 0.364}, "Zr1": {"Vzz_1e21_V_per_m2": 1.23, "asymmetry": 0.95, "isotope": "91Zr", "quadrupole_coupling_size_MHz": 5.23, "highest_NQR_line_MHz": 1.39}, "Zr2": {"Vzz_1e21_V_per_m2": -0.47, "asymmetry": 0.08, "isotope": "91Zr", "quadrupole_coupling_size_MHz": 2.0, "highest_NQR_line_MHz": 0.6}, "Nb": {"Vzz_1e21_V_per_m2": 0.95, "asymmetry": 0.73, "Vzz_axis": "along c", "isotope": "93Nb", "quadrupole_coupling_size_MHz": 7.32, "highest_NQR_line_MHz": 1.17}, "N1": {"Vzz_1e21_V_per_m2": 0.69, "asymmetry": 0.33, "isotope": "14N", "quadrupole_coupling_size_MHz": 0.341, "highest_NQR_line_MHz": 0.284}, "N2": {"Vzz_1e21_V_per_m2": 0.68, "asymmetry": 0.15, "isotope": "14N", "quadrupole_coupling_size_MHz": 0.338, "highest_NQR_line_MHz": 0.266}}}, "ground_state": {"method": "r²SCAN", "program": "dft", "energy_above_hull_meV_per_atom": 54, "magnetic_order": "none"}, "notes_on_the_results": {"notes": ["At Nb, a coarser mesh of k-points changes the gradient by 17%.", "By Löwdin's projections, Nb's d orbitals hold 3.91 electrons, and dxy + dx²−y² − (dxz + dyz)/2 − dz² is −0.03, with z along the axis of Vzz. These counts move charge from anions to cations, so they compare only between sites with like neighbours, and to about 0.03 electron. A positive imbalance makes Vzz more positive, but uneven p orbitals, which aren't counted, often outweigh it.", "At Sc, Zr1, Zr2, N1 and N2, a coarser mesh of k-points may change the gradient by up to a quarter, or by 0.04 × 10²¹ V/m² where it is small.", "Where the asymmetry is near 1, Vzz's sign and axis say little."]}, "run_times": {"this_property": ["r²SCAN single point with electric field gradients, 2 runs (12 atoms): 11 s (600 k-points) and 15 s (1,584 k-points) on 16 vCPUs (AMD EPYC).", "r²SCAN single point (12 atoms, 600 k-points): 16 s on 16 vCPUs (AMD EPYC).", "Together these used 11 vCPU-minutes."]}}